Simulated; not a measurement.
{"formula": "Cs4Ga5Al", "space_group": "C2", "property": "refractive index and optical absorption", "method": {"name": "r²SCAN by independent particles, moved to HSE06's gap, without excitons, local fields, phonons or spin–orbit coupling", "program": "dft", "known_error": "In our tests on 54 crystals with direct gaps over 1.2 eV, it missed the refractive index measured below the gap by 3% on average, while Abbe numbers were about a quarter too high, and absorption near the edge was often only half the measured."}, "notes": ["Coordinates of k are in the reciprocal axes of the conventional cell."], "caution": "The crystal's structure or ground state is in some doubt; see the notes after the results.", "structure": {"cell": {"a": 16.777, "b": 6.177, "c": 12.327, "beta": 131.02}, "sites": [["Cs", "4c", 0.1052, 0, 0.3641], ["Cs", "4c", 0.2279, 0.4974, 0.8324], ["Ga", "2a", 0, 0.8055, 0], ["Ga", "4c", 0.0511, 0.5094, 0.9211], ["Ga", "4c", 0.1538, 0.4991, 0.2043], ["Al", "2a", 0, 0.2065, 0]], "relaxed_in": "r²SCAN", "starting_structure": "a calculated one from the Alexandria database"}, "values": {"refractive_index_at_long_wavelengths": 3.2, "electronic_permittivity": 10.3, "refractive_index_at_589_nm": 3.61, "refractive_index_at_589_nm_by_polarisation": {"along b": 3.36, "at 16° from a": 3.49, "at 25° from c": 3.95}, "birefringence_at_long_wavelengths": 0.637, "birefringence_at_589_nm": 0.589, "abbe_number": null, "onset_of_direct_absorption_at_1_per_μm_eV": 0.82, "onset_above_band_gap_eV": 0.26, "onset_of_direct_absorption_at_10_per_μm_eV": 1.37, "direct_absorption_at_589_nm_per_μm": 33, "efficiency_of_an_ideal_solar_cell_0.5_μm_thick_by_direct_absorption_percent": 14.1}, "ground_state": {"method": "r²SCAN", "program": "dft", "energy_above_hull_meV_per_atom": 53, "magnetic_order": "none"}, "notes_on_the_results": {"notes": ["Every transition is moved up by 0.19 eV, which makes the least direct gap 0.82 eV, as in HSE06. The band gap in HSE06 is 0.56 eV, and without phonons nothing is absorbed between the two.", "The transition across r²SCAN's least direct gap, at a point near k = (0.64, 0.12, −0.54), is weak: its Kane energy 2|p|²/m is 0.37 eV, as a mean over polarisations. The first transition at that point whose mean Kane energy is 1 eV or more lies 1.44 eV higher.", "Some polarisation reaches 1 per μm at 0.82 eV, and at 0.93 eV all of them do, a spread of 0.10 eV. The first polarisation lies at 51° from a and the last at 11° from c, 89° apart.", "Up to 8 eV, the mean ε₂, smoothed by 0.1 eV, has peaks of 5.9 at 1.0 eV, 15 at 2.5 eV and 5.4 at 4.7 eV.", "Light of 589 nm lies above the direct gap, so the index there is the real part of a complex one, which we haven't tested and which can change fast with the wavelength. The mean index doesn't rise from 656 nm to 486, where it is 3.26 and 2.94, so it has no Abbe number.", "The mean indices, the absorption, its onsets and the efficiency are from n and k averaged over the three principal polarisations, whose permittivities are the eigenvalues of the complex tensor. The electronic permittivity is the mean of those eigenvalues in the static limit, and so needn't be the mean index squared. At 589 nm the three polarisations have indices of 3.36, 3.62 and 3.84, and coefficients 4πk/λ of 45, 39 and 15 per μm. The principal polarisations aren't all linear here, so their indices differ from those of linear ones, which give the birefringence. The onsets that are given for single polarisations are for linear ones, which needn't be these. Where the polarisations differ much, a real film or powder can be far from their mean, depending on its grains' size and orientation.", "Sunlight (AM1.5G) offers 64.4 mA/cm² above the band gap of 0.56 eV, of which a film 500 nm thick on a mirror, with no reflection at its front, absorbs 53.1 by direct transitions. With only the radiative loss of a perfect absorber with that gap, a film's efficiency would be 14.1%.", "The onsets share the error of HSE06's gap. In our tests on 27 semiconductors to which it gave under 1 eV, HSE06 missed the measured gap by 0.2 eV on average.", "The remaining notes are on the crystal's structure and ground state.", "In r²SCAN, a gap as narrow as this crystal's is often half the real one, or less."]}, "run_times": {"this_property": ["HSE06 single point with band energies (10 atoms, 36 k-points, bands at 8 k-points): 33 s on 32 vCPUs (Intel Xeon).", "r²SCAN single point with independent-particle optics (10 atoms, 72 k-points, 36-point k-mesh for the optics, 131 bands, k·p interpolation between the k-points): 3.4 min on 4 vCPUs (Intel Xeon).", "r²SCAN single point with independent-particle optics (10 atoms, 72 k-points, 1 k-point for the optics, 20 empty bands): 97 s on 4 vCPUs (Intel Xeon).", "Together these used 38 vCPU-minutes."]}}